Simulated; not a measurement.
{"series": "A free film of wurtzite (P6₃mc) AlN with (10-10) faces, 6 layers of cations thick, bare", "what_changes": "the strain", "about": "These values are gathered from the members' own records, and the series may have further members that aren't given here. A pair of members is compared in the methods that have both. The methods disagree on it if two put it in opposite orders, each by more than any stated margin, and it's otherwise too close to tell if one is within that margin. Signs are counted likewise. A percentage is null where the mean size is within the margin. Agreement between methods doesn't show that they're right.", "quantities": [{"quantity": "the mean surface energy of its two faces, in J/m²", "methods_and_checks": ["Single points, in VASP unless another code is named, on r²SCAN+rVV10 structures that the learned potential PET-MAD searched, at 0 K with static nuclei. One-shot HSE06 is HSE06's energy and levels on r²SCAN+rVV10's orbitals, without self-consistency. r²SCAN+rVV10's bare surface energies, as means over Wulff shapes, against 17 measured on oxides, nearly all by calorimetry on powders: 28% off on average (our mark is 25%), and 7 are too large in size; the changes between them are 79% off (mark 50%), and 37 of 49 go the right way. This missed our marks. The measurements disagree too: monoclinic ZrO2 has 3.45 J/m² by its heat of solution (Radha et al., 2009), and 1.93 by that of adsorbing water (Drazin and Castro, 2015). r²SCAN+rVV10's shifts of the outer atoms, against 18 from diffraction on TiO2, Al2O3, MgO and ZnO: 64% off on average (our mark is 40%), and 12 are too large in size; 16 of 18 have the right sign. This missed our marks. A search with twice the effort, from another seed, found a lower form, by over 0.02 J/m², in 0 of 40 bare films that keep their phase. The largest gain was 0.00 J/m², or 0% of their mean surface energy. The records give the forms so found, but a film with no such start may have missed as much."], "members": [{"member": "at -2% biaxial strain", "r²SCAN+rVV10": 2.828, "r²SCAN": 2.626, "PBEsol": 2.523, "LDA": 2.643, "one-shot HSE06": 2.542, "HSE06": 2.536}, {"member": "at its crystal's own lattice", "r²SCAN+rVV10": 2.643, "r²SCAN": 2.448, "PBEsol": 2.355, "LDA": 2.464, "one-shot HSE06": 2.365, "HSE06": 2.359}, {"member": "at +2% biaxial strain", "r²SCAN+rVV10": 2.345, "r²SCAN": 2.15, "PBEsol": 2.12, "LDA": 2.19, "one-shot HSE06": 2.065, "HSE06": 2.061}, {"member": "with its lattice free", "r²SCAN+rVV10": 2.63, "r²SCAN": 2.431, "PBEsol": 2.327, "LDA": 2.459, "one-shot HSE06": 2.349, "HSE06": 2.343}], "agreement": {"margin": 0.02, "all methods": {"on_each_member's_sign": {"agree": 4, "disagree": 0}, "on_each_pair's_order": {"agree": 5, "disagree": 0, "too_close_to_tell": 1}}, "r²SCAN against r²SCAN+rVV10": {"on_each_member's_sign": {"agree": 4, "disagree": 0}, "on_each_pair's_order": {"agree": 5, "disagree": 0, "too_close_to_tell": 1}, "mean_difference": -0.198, "mean_absolute_difference_as_percent_of_the_mean_size": 7.6, "mean_absolute_difference_in_changes_between_members_as_percent_of_their_mean_size": 1.7}, "PBEsol against r²SCAN+rVV10": {"on_each_member's_sign": {"agree": 4, "disagree": 0}, "on_each_pair's_order": {"agree": 5, "disagree": 0, "too_close_to_tell": 1}, "mean_difference": -0.28, "mean_absolute_difference_as_percent_of_the_mean_size": 10.7, "mean_absolute_difference_in_changes_between_members_as_percent_of_their_mean_size": 17.4}, "LDA against r²SCAN+rVV10": {"on_each_member's_sign": {"agree": 4, "disagree": 0}, "on_each_pair's_order": {"agree": 5, "disagree": 0, "too_close_to_tell": 1}, "mean_difference": -0.172, "mean_absolute_difference_as_percent_of_the_mean_size": 6.6, "mean_absolute_difference_in_changes_between_members_as_percent_of_their_mean_size": 6.7}, "one-shot HSE06 against r²SCAN+rVV10": {"on_each_member's_sign": {"agree": 4, "disagree": 0}, "on_each_pair's_order": {"agree": 5, "disagree": 0, "too_close_to_tell": 1}, "mean_difference": -0.281, "mean_absolute_difference_as_percent_of_the_mean_size": 10.8, "mean_absolute_difference_in_changes_between_members_as_percent_of_their_mean_size": 1.7}, "HSE06 against r²SCAN+rVV10": {"on_each_member's_sign": {"agree": 4, "disagree": 0}, "on_each_pair's_order": {"agree": 5, "disagree": 0, "too_close_to_tell": 1}, "mean_difference": -0.287, "mean_absolute_difference_as_percent_of_the_mean_size": 11.0, "mean_absolute_difference_in_changes_between_members_as_percent_of_their_mean_size": 1.8}}}, {"quantity": "the film's energy over the compound's usual crystal, in meV per cation", "methods_and_checks": ["Single points, in VASP unless another code is named, on r²SCAN+rVV10 structures that the learned potential PET-MAD searched, at 0 K with static nuclei. One-shot HSE06 is HSE06's energy and levels on r²SCAN+rVV10's orbitals, without self-consistency. r²SCAN+rVV10's bare surface energies, as means over Wulff shapes, against 17 measured on oxides, nearly all by calorimetry on powders: 28% off on average (our mark is 25%), and 7 are too large in size; the changes between them are 79% off (mark 50%), and 37 of 49 go the right way. This missed our marks. The measurements disagree too: monoclinic ZrO2 has 3.45 J/m² by its heat of solution (Radha et al., 2009), and 1.93 by that of adsorbing water (Drazin and Castro, 2015). r²SCAN+rVV10's shifts of the outer atoms, against 18 from diffraction on TiO2, Al2O3, MgO and ZnO: 64% off on average (our mark is 40%), and 12 are too large in size; 16 of 18 have the right sign. This missed our marks. A search with twice the effort, from another seed, found a lower form, by over 0.02 J/m², in 0 of 40 bare films that keep their phase. The largest gain was 0.00 J/m², or 0% of their mean surface energy. The records give the forms so found, but a film with no such start may have missed as much."], "members": [{"member": "at -2% biaxial strain", "r²SCAN+rVV10": 458.3, "r²SCAN": 429.8, "PBEsol": 417.4, "LDA": 422.5, "one-shot HSE06": 415.1, "HSE06": 413.9}, {"member": "at its crystal's own lattice", "r²SCAN+rVV10": 423.8, "r²SCAN": 392.6, "PBEsol": 377.6, "LDA": 395.1, "one-shot HSE06": 379.2, "HSE06": 378.3}, {"member": "at +2% biaxial strain", "r²SCAN+rVV10": 412.9, "r²SCAN": 378.0, "PBEsol": 366.3, "LDA": 391.9, "one-shot HSE06": 365.5, "HSE06": 364.8}, {"member": "with its lattice free", "r²SCAN+rVV10": 421.7, "r²SCAN": 389.7, "PBEsol": 373.2, "LDA": 394.3, "one-shot HSE06": 376.6, "HSE06": 375.7}], "agreement": {"margin": 3.0, "all methods": {"on_each_member's_sign": {"agree": 4, "disagree": 0}, "on_each_pair's_order": {"agree": 4, "disagree": 0, "too_close_to_tell": 2}}, "r²SCAN against r²SCAN+rVV10": {"on_each_member's_sign": {"agree": 4, "disagree": 0}, "on_each_pair's_order": {"agree": 5, "disagree": 0, "too_close_to_tell": 1}, "mean_difference": -31.6, "mean_absolute_difference_as_percent_of_the_mean_size": 7.4, "mean_absolute_difference_in_changes_between_members_as_percent_of_their_mean_size": 14.5}, "PBEsol against r²SCAN+rVV10": {"on_each_member's_sign": {"agree": 4, "disagree": 0}, "on_each_pair's_order": {"agree": 5, "disagree": 0, "too_close_to_tell": 1}, "mean_difference": -45.5, "mean_absolute_difference_as_percent_of_the_mean_size": 10.6, "mean_absolute_difference_in_changes_between_members_as_percent_of_their_mean_size": 16.8}, "LDA against r²SCAN+rVV10": {"on_each_member's_sign": {"agree": 4, "disagree": 0}, "on_each_pair's_order": {"agree": 4, "disagree": 0, "too_close_to_tell": 2}, "mean_difference": -28.2, "mean_absolute_difference_as_percent_of_the_mean_size": 6.6, "mean_absolute_difference_in_changes_between_members_as_percent_of_their_mean_size": 33.0}, "one-shot HSE06 against r²SCAN+rVV10": {"on_each_member's_sign": {"agree": 4, "disagree": 0}, "on_each_pair's_order": {"agree": 5, "disagree": 0, "too_close_to_tell": 1}, "mean_difference": -45.1, "mean_absolute_difference_as_percent_of_the_mean_size": 10.5, "mean_absolute_difference_in_changes_between_members_as_percent_of_their_mean_size": 9.5}, "HSE06 against r²SCAN+rVV10": {"on_each_member's_sign": {"agree": 4, "disagree": 0}, "on_each_pair's_order": {"agree": 5, "disagree": 0, "too_close_to_tell": 1}, "mean_difference": -46.0, "mean_absolute_difference_as_percent_of_the_mean_size": 10.7, "mean_absolute_difference_in_changes_between_members_as_percent_of_their_mean_size": 8.4}}}, {"quantity": "the film's gap, in eV", "methods_and_checks": ["Single points, in VASP unless another code is named, on r²SCAN+rVV10 structures that the learned potential PET-MAD searched, at 0 K with static nuclei. One-shot HSE06 is HSE06's energy and levels on r²SCAN+rVV10's orbitals, without self-consistency. The crystals' ionisation energies in HSE06, one-shot or self-consistent, against 9 from photoemission on oxides and GaN: 7% off on average (our mark is 10%), and 3 are too large in size; the changes between them are 71% off (mark 50%), and 24 of 27 go the right way. This missed our marks. A search with twice the effort, from another seed, found a lower form, by over 0.02 J/m², in 0 of 40 bare films that keep their phase. The largest gain was 0.00 J/m², or 0% of their mean surface energy. The records give the forms so found, but a film with no such start may have missed as much. One-shot gaps are wider than self-consistent ones by 10% in TiO2, 32% in CeO2, and within 5% of them in our other compounds that had both."], "members": [{"member": "at -2% biaxial strain", "r²SCAN+rVV10": 3.23, "one-shot HSE06": 4.01, "HSE06": 4.0}, {"member": "at its crystal's own lattice", "r²SCAN+rVV10": 3.21, "one-shot HSE06": 3.97, "HSE06": 3.97}, {"member": "at +2% biaxial strain", "r²SCAN+rVV10": 3.53, "one-shot HSE06": 4.24, "HSE06": 4.24}, {"member": "with its lattice free", "r²SCAN+rVV10": 3.2, "one-shot HSE06": 3.95, "HSE06": 3.95}], "agreement": {"margin": 0.05, "all methods": {"on_each_member's_sign": {"agree": 4, "disagree": 0}, "on_each_pair's_order": {"agree": 3, "disagree": 0, "too_close_to_tell": 3}}, "one-shot HSE06 against r²SCAN+rVV10": {"on_each_member's_sign": {"agree": 4, "disagree": 0}, "on_each_pair's_order": {"agree": 3, "disagree": 0, "too_close_to_tell": 3}, "mean_difference": 0.75, "mean_absolute_difference_as_percent_of_the_mean_size": 22.8, "mean_absolute_difference_in_changes_between_members_as_percent_of_their_mean_size": 21.8}, "HSE06 against r²SCAN+rVV10": {"on_each_member's_sign": {"agree": 4, "disagree": 0}, "on_each_pair's_order": {"agree": 3, "disagree": 0, "too_close_to_tell": 3}, "mean_difference": 0.748, "mean_absolute_difference_as_percent_of_the_mean_size": 22.7, "mean_absolute_difference_in_changes_between_members_as_percent_of_their_mean_size": 18.8}}}, {"quantity": "the crystal's ionisation energy through the film's faces, as their mean, in eV", "methods_and_checks": ["Single points, in VASP unless another code is named, on r²SCAN+rVV10 structures that the learned potential PET-MAD searched, at 0 K with static nuclei. One-shot HSE06 is HSE06's energy and levels on r²SCAN+rVV10's orbitals, without self-consistency. The crystals' ionisation energies in HSE06, one-shot or self-consistent, against 9 from photoemission on oxides and GaN: 7% off on average (our mark is 10%), and 3 are too large in size; the changes between them are 71% off (mark 50%), and 24 of 27 go the right way. This missed our marks. A search with twice the effort, from another seed, found a lower form, by over 0.02 J/m², in 0 of 40 bare films that keep their phase. The largest gain was 0.00 J/m², or 0% of their mean surface energy. The records give the forms so found, but a film with no such start may have missed as much. One-shot gaps are wider than self-consistent ones by 10% in TiO2, 32% in CeO2, and within 5% of them in our other compounds that had both."], "members": [{"member": "at -2% biaxial strain", "r²SCAN+rVV10": 6.17, "one-shot HSE06": 6.74, "HSE06": 6.6}, {"member": "at its crystal's own lattice", "r²SCAN+rVV10": 6.25, "one-shot HSE06": 6.81, "HSE06": 6.68}, {"member": "at +2% biaxial strain", "r²SCAN+rVV10": 6.4, "one-shot HSE06": 6.97, "HSE06": 6.85}, {"member": "with its lattice free", "r²SCAN+rVV10": 6.27, "one-shot HSE06": 6.84, "HSE06": 6.7}], "agreement": {"margin": 0.05, "all methods": {"on_each_member's_sign": {"agree": 4, "disagree": 0}, "on_each_pair's_order": {"agree": 5, "disagree": 0, "too_close_to_tell": 1}}, "one-shot HSE06 against r²SCAN+rVV10": {"on_each_member's_sign": {"agree": 4, "disagree": 0}, "on_each_pair's_order": {"agree": 5, "disagree": 0, "too_close_to_tell": 1}, "mean_difference": 0.567, "mean_absolute_difference_as_percent_of_the_mean_size": 9.0, "mean_absolute_difference_in_changes_between_members_as_percent_of_their_mean_size": 4.2}, "HSE06 against r²SCAN+rVV10": {"on_each_member's_sign": {"agree": 4, "disagree": 0}, "on_each_pair's_order": {"agree": 5, "disagree": 0, "too_close_to_tell": 1}, "mean_difference": 0.435, "mean_absolute_difference_as_percent_of_the_mean_size": 6.9, "mean_absolute_difference_in_changes_between_members_as_percent_of_their_mean_size": 8.5}}}, {"quantity": "the mean surface stress, in N/m", "methods_and_checks": ["Single points, in VASP unless another code is named, on r²SCAN+rVV10 structures that the learned potential PET-MAD searched, at 0 K with static nuclei. One-shot HSE06 is HSE06's energy and levels on r²SCAN+rVV10's orbitals, without self-consistency. It hasn't been checked against measurements. A search with twice the effort, from another seed, found a lower form, by over 0.02 J/m², in 0 of 40 bare films that keep their phase. The largest gain was 0.00 J/m², or 0% of their mean surface energy. The records give the forms so found, but a film with no such start may have missed as much."], "members": [{"member": "at -2% biaxial strain", "r²SCAN+rVV10": -1.72}, {"member": "at its crystal's own lattice", "r²SCAN+rVV10": -1.89}, {"member": "at +2% biaxial strain", "r²SCAN+rVV10": -5.18}]}, {"quantity": "the polar shift in the film's middle, as a percentage of the crystal's", "methods_and_checks": ["Single points, in VASP unless another code is named, on r²SCAN+rVV10 structures that the learned potential PET-MAD searched, at 0 K with static nuclei. One-shot HSE06 is HSE06's energy and levels on r²SCAN+rVV10's orbitals, without self-consistency. It hasn't been checked against measurements. A search with twice the effort, from another seed, found a lower form, by over 0.02 J/m², in 0 of 40 bare films that keep their phase. The largest gain was 0.00 J/m², or 0% of their mean surface energy. The records give the forms so found, but a film with no such start may have missed as much."], "members": [{"member": "at -2% biaxial strain", "r²SCAN+rVV10": 100.0}, {"member": "at its crystal's own lattice", "r²SCAN+rVV10": 100.0}, {"member": "at +2% biaxial strain", "r²SCAN+rVV10": 100.0}, {"member": "with its lattice free", "r²SCAN+rVV10": 100.0}]}]}